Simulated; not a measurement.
{"formula": "GdScO3", "space_group": "Imma", "property": "refractive index and optical absorption", "method": {"name": "r²SCAN by independent particles, moved to HSE06's gap, without excitons, local fields, phonons or spin–orbit coupling", "program": "dft", "known_error": "We have no test on magnets, and in our tests on 54 other crystals with direct gaps over 1.2 eV, it missed the refractive index measured below the gap by 3% on average."}, "notes": ["In a magnet one shift for all transitions is crude, and those within an ion's own shell, which colour many such crystals, are missing. r²SCAN misplaces the f levels of Gd, so the transitions from or to them are unreliable.", "The remaining notes are on the crystal's structure and ground state.", "The gap in r²SCAN is typically 20 to 30% too narrow, by our tests.", "r²SCAN can choose the wrong magnetic order, or give one to a crystal that really has none."], "values": {"refractive_index_at_long_wavelengths": 2.05, "electronic_permittivity": 4.22, "refractive_index_at_589_nm": 2.09, "refractive_index_at_589_nm_by_polarisation": {"along a": 2.08, "along b": 2.07, "along c": 2.13}, "birefringence_at_long_wavelengths": 0.059, "birefringence_at_589_nm": 0.061, "abbe_number": 39, "onset_of_direct_absorption_at_1_per_μm_eV": 5.6, "onset_above_band_gap_eV": 0.26, "onset_of_direct_absorption_at_10_per_μm_eV": 5.82, "direct_absorption_at_589_nm_per_μm": 0, "efficiency_of_an_ideal_solar_cell_0.5_μm_thick_by_direct_absorption_percent": 0.0}, "measured": ["Measured on GdScO3 (Pnma): refractive index 2.17 (film, ellipsometry at 400 nm)."], "structure": {"cell": {"a": 5.622, "b": 8.094, "c": 5.574}, "sites": [["Gd", "4e", 0, 0.25, 0.4702], ["Sc", "4a", 0, 0, 0], ["O", "4e", 0, 0.25, 0.8724], ["O", "8g", 0.25, 0.0737, 0.25]], "relaxed_in": "r²SCAN", "starting_structure": "a calculated one from the Open Quantum Materials Database"}, "ground_state": {"method": "r²SCAN", "program": "dft", "energy_above_hull_meV_per_atom": 54, "magnetic_order": "antiferromagnetic"}, "notes_on_the_results": {"notes": ["Every transition is moved up by 1.12 eV, which makes the least direct gap 5.34 eV, as in HSE06. That is also its band gap.", "The transition across r²SCAN's least direct gap, at Γ, is weak: its Kane energy 2|p|²/m is 0.09 eV, as a mean over polarisations (0.27 along a, 0.00 along b and 0.00 along c). The first transition at that point whose mean Kane energy is 1 eV or more lies 1.13 eV higher.", "Some polarisation reaches 1 per μm at 5.57 eV, and at 5.65 eV all of them do, a spread of 0.08 eV. By axis, it is first reached at 5.57 eV along a, 5.61 eV along b and 5.65 eV along c.", "Up to 12 eV, the mean ε₂, smoothed by 0.1 eV, has peaks of 2.1 at 6.1 eV, 6.1 at 7.9 eV, 6.9 at 9.2 eV and 6.6 at 11.0 eV.", "The onsets share the error of HSE06's gap. In our tests on crystals other than halides to which it gave 4 to 6 eV, HSE06 missed 14 measured band gaps by 0.4 eV on average, nearly always too narrow, and 28 edges of absorption by as much, either way.", "The remaining notes are on the crystal's structure and ground state.", "The crystal lies 54 meV per atom above another structure of this formula, a measured one (COD 1539552) in space group Pnma."]}, "run_times": {"this_property": ["HSE06 single point with band energies (10 atoms, 48 k-points, bands at 3 k-points, spin-polarised): 25 s on 16 vCPUs (AMD EPYC).", "r²SCAN single point with independent-particle optics (10 atoms, 300 k-points, 150-point k-mesh for the optics, 110 bands, k·p interpolation between the k-points, spin-polarised): 2.8 min on 4 vCPUs (AMD EPYC).", "r²SCAN single point with independent-particle optics (10 atoms, 300 k-points, 1 k-point for the optics, 52 empty bands, spin-polarised): 1.8 min on 4 vCPUs (AMD EPYC).", "Together these used 25 vCPU-minutes."]}}